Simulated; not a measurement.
{"material": "amorphous SiO₂/largely crystalline HfO₂ with an oxide layer of B, at 10.9×10¹⁴ cations/cm²", "family": "thinner and thicker dipole layers between amorphous silica and largely crystalline hafnia", "design": {"dopant": "B", "codopant": null, "share": 50, "cations": 12}, "added_cations_1e14_per_cm2": {"B": 10.88}, "method": "Learned potentials made this structure. NEP89 quenched the two films, and PET-MAD relaxed them, and then, with every mass set to 25 u, melted the middle of the stack at 5000 K, held it at 3200 K for 4.5 ps, cooled it to 1400 K in 9 ps and then to 100 K, and relaxed it. r²SCAN at 500 eV (PAW, Γ point, dipole correction) then relaxed it for up to 12 steps, towards 0.12 eV/Å. Atoms tagged 0 stayed where the potentials put them, and those tagged 2 moved as one body. The undoped stacks' and crystalline oxides' values were calculated beforehand in the DFT code, with the same PAW files. A threshold shift is the vacuum step of a blank, which is the same stack with a layer of HfO₂, less this stack's. The blank's layer has as many cations as this one. What HSE06 adds to the blank is taken from a blank with eight. No cell was tested for whether bonds still join the silica to the hafnia.", "check_against_measurements": "At this dose the method failed its check. With La, Al and Y, mean shifts from the blank were 0.37 V off, where predicting no shift gives 0.29, though the three came out in the measured order. From the stack with no layer, which wasn't the check's zero, they were 0.20 V off. The measured values were interpolated or scaled from other doses, and the other elements and quantities are unchecked at this one. No measured shift was compared for B.", "limits": "There is no silicon channel, gate metal or fixed charge, and the layer was put at the interface by hand. The potentials have no explicit long-range electrostatics. PET-MAD's energies favour large dipoles more than r²SCAN's do, so it probably exaggerates differences between layers. The slab's free faces can set its gap. The melt's height is fixed by an assumed volume for each oxide, which the added thickness mostly repeats.", "note": "This is one small glass. Its step scatters from glass to glass by 0.6 to 1.2 V, depending on the layer, so only the mean of many is a prediction. A state's shares are as the DFT code divides it among the atoms, and another division would give other shares.", "zero_of_the_shifts": "The blank only adds HfO₂ to HfO₂, which should shift nothing, yet its vacuum step lies 0.41 ± 0.05 V from that of the stack with no layer, for an unknown cause. So the zero of these shifts is unsure by about that much, and those from the blank were mostly more negative than the measured ones. This layer's mean shift is negative from the blank and positive from the stack with no layer, so the calculation doesn't show which way it moves a threshold.", "threshold_shift_of_all_cells_V": {"mean": -0.184, "standard_error": 0.105, "cells": 127, "mean_from_the_stack_with_no_layer": 0.22}, "r2SCAN": {"vacuum_step_hafnia_less_silica_eV": 0.173, "slab_gap_eV": 4.02, "highest_filled_state_shares": {"Si": 0.0, "O": 0.95, "Hf": 0.03, "B": 0.02}, "lowest_empty_state_shares": {"Si": 0.28, "O": 0.71, "Hf": 0.0, "B": 0.01}, "threshold_shift_V": -1.777, "largest_force_left_eV_per_angstrom": 0.069, "dopants": {"B": {"effective_coordination_number": 2.89, "oxygen_bond_angstrom": 1.362, "share_of_its_oxygens_on_Si": 0.24, "share_of_its_oxygens_on_Hf": 0.52}}, "Si_O_Si_bridges": 44, "oxygens_on_one_Si": 8, "O_O_bonds": 0}, "structure_from_the_learned_potentials": {"cell_angstrom": [10.5, 10.5, 30.0], "elements": "Si Si Si O Si O Si O O O O Si Si Si Si O O Si O Si Si O O Si O Si O O Si O O Si O Si O Si Si O Si Si Si O O O O O O O O Si O O O O Si O O O O O O O O O O O O O O O O O O Hf Hf O O O O O O O O O Hf O O O O O O O O Hf O O O Hf O Hf O O Hf O Hf Hf Hf O O O Hf O O Hf Hf O O Hf O O Hf Hf O O O Hf Hf O O Hf Hf O Hf O O O O Hf Hf O O Hf O O O B O B B O B O B O O O B O O O B O B B O O O O O B O O B B", "tags": "101111000111011101011101101001101000010001110000010101001001000001010111211112112111222122212111221211221122222222112222112121111211212112121221111111111111111111111111111111", "positions_angstrom": [[2.383, 6.27, 11.723], [4.583, 10.281, 6.378], [6.78, 5.379, 10.753], [1.865, 4.97, 12.539], [1.199, 8.868, 11.568], [8.064, 4.434, 10.33], [7.96, 3.932, 8.764], [3.571, 0.845, 5.62], [2.392, 4.998, 7.882], [4.119, 0.675, 12.662], [6.244, 6.72, 9.99], [8.986, 6.622, 12.311], [2.43, 1.911, 6.137], [3.042, 1.406, 11.699], [5.189, 2.936, 10.691], [3.002, 0.807, 10.166], [4.439, 0.126, 7.981], [0.719, 5.175, 13.725], [9.932, 1.533, 7.636], [0.141, 0.92, 12.886], [7.802, 1.139, 11.497], [9.804, 5.383, 12.888], [4.771, 2.489, 9.159], [5.458, 10.329, 13.093], [5.46, 4.512, 10.853], [3.667, 1.329, 8.782], [2.895, 6.251, 10.16], [2.744, 3.464, 5.709], [8.448, 7.494, 6.935], [1.076, 7.278, 11.91], [5.607, 0.089, 14.659], [3.612, 7.319, 6.665], [1.023, 6.547, 14.508], [7.721, 10.218, 6.196], [0.664, 5.128, 6.016], [2.115, 6.365, 8.714], [6.062, 6.389, 8.403], [6.599, 2.226, 11.148], [2.249, 4.91, 6.257], [8.604, 1.15, 8.49], [9.87, 1.815, 6.032], [1.516, 1.568, 12.236], [9.121, 7.145, 10.801], [0.632, 4.003, 14.786], [9.361, 3.34, 5.695], [0.924, 1.578, 5.568], [7.606, 2.42, 8.305], [9.434, 7.773, 8.213], [8.337, 8.736, 5.894], [10.162, 7.564, 9.604], [4.711, 6.505, 7.543], [3.814, 2.829, 11.544], [7.852, 10.403, 7.809], [0.306, 9.838, 12.486], [9.651, 4.77, 6.439], [9.295, 4.494, 8.011], [0.602, 6.313, 9.259], [6.132, 10.405, 5.851], [3.072, 6.178, 5.609], [0.234, 1.21, 14.467], [4.128, 8.732, 6.079], [7.008, 7.414, 7.629], [8.808, 6.131, 6.104], [6.715, 4.896, 8.393], [2.352, 7.602, 7.675], [2.806, 9.11, 11.747], [8.712, 0.802, 5.453], [0.537, 8.875, 10.06], [2.51, 1.845, 7.764], [8.582, 0.81, 10.076], [7.34, 5.979, 12.238], [9.152, 1.459, 12.397], [8.599, 1.648, 24.474], [3.71, 8.519, 19.123], [3.894, 1.444, 19.37], [4.784, 5.29, 20.852], [3.077, 3.405, 19.419], [8.568, 3.399, 22.519], [0.423, 3.026, 18.72], [2.371, 1.533, 20.823], [0.914, 8.634, 24.547], [10.407, 0.061, 18.892], [5.198, 6.918, 18.871], [2.742, 4.827, 17.119], [4.723, 5.136, 23.003], [8.602, 8.64, 24.483], [8.566, 10.388, 22.527], [2.217, 8.627, 20.57], [5.843, 3.39, 22.707], [3.353, 1.641, 24.486], [8.571, 6.898, 22.518], [2.657, 10.442, 18.961], [0.598, 6.893, 22.718], [1.282, 3.224, 20.526], [2.019, 8.553, 15.166], [7.497, 5.101, 21.041], [3.354, 8.632, 24.474], [7.312, 6.89, 24.1], [0.411, 5.089, 20.928], [9.978, 5.144, 23.005], [5.215, 1.416, 20.844], [3.206, 8.429, 17.217], [7.307, 3.394, 24.1], [3.319, 6.87, 22.526], [0.999, 6.976, 20.431], [1.204, 10.428, 20.439], [9.979, 8.639, 23.016], [3.313, 10.393, 22.529], [3.314, 3.381, 22.52], [3.352, 5.127, 24.48], [9.979, 1.642, 23.012], [0.912, 1.642, 24.542], [0.909, 5.142, 24.538], [7.31, 10.392, 24.108], [6.281, 6.709, 20.575], [10.23, 7.19, 18.77], [0.591, 3.392, 22.721], [2.063, 10.388, 24.117], [6.163, 8.637, 24.531], [0.592, 10.389, 22.734], [4.083, 5.135, 18.94], [9.123, 1.844, 18.796], [6.158, 5.141, 24.529], [6.877, 0.032, 12.266], [8.599, 5.148, 24.47], [0.909, 3.652, 16.761], [4.455, 1.312, 15.74], [0.429, 7.579, 16.583], [5.685, 4.05, 18.238], [2.062, 6.884, 24.11], [9.069, 9.036, 19.131], [5.054, 8.499, 20.96], [4.722, 1.641, 23.009], [10.241, 8.692, 20.877], [6.16, 1.647, 24.533], [5.118, 10.09, 18.972], [7.978, 0.301, 19.58], [4.73, 8.636, 23.007], [6.327, 10.168, 20.501], [5.838, 10.391, 22.723], [7.465, 8.328, 20.134], [2.063, 3.388, 24.108], [5.844, 6.886, 22.709], [10.371, 1.688, 20.912], [5.111, 1.88, 17.57], [3.811, 8.317, 12.337], [8.861, 0.237, 15.457], [0.052, 6.641, 17.504], [6.192, 2.849, 17.859], [2.568, 6.491, 19.32], [3.373, 4.13, 16.13], [2.903, 2.832, 15.993], [5.104, 4.046, 14.493], [10.488, 5.324, 17.266], [8.31, 3.082, 20.118], [7.459, 2.423, 17.727], [6.617, 5.812, 13.516], [6.905, 6.702, 14.463], [5.013, 8.799, 12.723], [3.063, 10.482, 16.004], [9.884, 1.145, 15.549], [5.865, 4.74, 13.559], [8.359, 9.602, 16.006], [7.766, 7.791, 14.355], [4.285, 4.76, 15.328], [5.217, 2.733, 14.528], [8.755, 7.795, 13.389], [3.631, 6.971, 12.486], [7.598, 8.767, 15.218], [1.17, 7.526, 15.425], [8.534, 9.21, 17.268], [10.074, 1.977, 16.62], [8.039, 3.887, 21.107], [2.768, 9.167, 16.172]]}, "structure_after_r2SCAN": {"cell_angstrom": [10.5, 10.5, 30.0], "elements": "Si Si Si O Si O Si O O O O Si Si Si Si O O Si O Si Si O O Si O Si O O Si O O Si O Si O Si Si O Si Si Si O O O O O O O O Si O O O O Si O O O O O O O O O O O O O O O O O O Hf Hf O O O O O O O O O Hf O O O O O O O O Hf O O O Hf O Hf O O Hf O Hf Hf Hf O O O Hf O O Hf Hf O O Hf O O Hf Hf O O O Hf Hf O O Hf Hf O Hf O O O O Hf Hf O O Hf O O O B O B B O B O B O O O B O O O B O B B O O O O O B O O B B", "tags": "101111000111011101011101101001101000010001110000010101001001000001010111211112112111222122212111221211221122222222112222112121111211212112121221111111111111111111111111111111", "positions_angstrom": [[2.416, 6.221, 11.698], [4.583, 10.281, 6.378], [6.796, 5.37, 10.764], [1.904, 4.888, 12.442], [1.247, 8.813, 11.54], [8.077, 4.428, 10.323], [7.96, 3.932, 8.764], [3.571, 0.845, 5.62], [2.392, 4.998, 7.882], [4.179, 0.588, 12.601], [6.25, 6.705, 9.992], [9.054, 6.571, 12.308], [2.43, 1.911, 6.137], [3.082, 1.361, 11.702], [5.218, 2.91, 10.7], [3.003, 0.797, 10.155], [4.439, 0.126, 7.981], [0.79, 5.066, 13.667], [9.932, 1.533, 7.636], [0.179, 0.85, 12.877], [7.844, 1.116, 11.488], [9.86, 5.307, 12.848], [4.771, 2.489, 9.159], [5.519, 10.242, 13.027], [5.484, 4.488, 10.864], [3.667, 1.329, 8.782], [2.918, 6.25, 10.13], [2.744, 3.464, 5.709], [8.448, 7.494, 6.935], [1.107, 7.226, 11.882], [5.696, -0.032, 14.586], [3.612, 7.319, 6.665], [1.126, 6.429, 14.444], [7.721, 10.218, 6.196], [0.664, 5.128, 6.016], [2.115, 6.365, 8.714], [6.062, 6.389, 8.403], [6.64, 2.206, 11.134], [2.249, 4.91, 6.257], [8.604, 1.15, 8.49], [9.87, 1.815, 6.032], [1.56, 1.506, 12.247], [9.152, 7.122, 10.799], [0.735, 3.864, 14.689], [9.361, 3.34, 5.695], [0.924, 1.578, 5.568], [7.606, 2.42, 8.305], [9.434, 7.773, 8.213], [8.337, 8.736, 5.894], [10.176, 7.545, 9.597], [4.711, 6.505, 7.543], [3.857, 2.782, 11.565], [7.852, 10.403, 7.809], [0.343, 9.778, 12.444], [9.651, 4.77, 6.439], [9.295, 4.494, 8.011], [0.599, 6.284, 9.236], [6.132, 10.405, 5.851], [3.072, 6.178, 5.609], [0.263, 1.055, 14.46], [4.128, 8.732, 6.079], [7.008, 7.414, 7.629], [8.808, 6.131, 6.104], [6.715, 4.896, 8.393], [2.352, 7.602, 7.675], [2.853, 9.036, 11.707], [8.712, 0.802, 5.453], [0.586, 8.834, 10.03], [2.51, 1.845, 7.764], [8.623, 0.808, 10.064], [7.398, 5.965, 12.225], [9.199, 1.418, 12.385], [8.86, 1.57, 24.371], [4.012, 8.453, 19.015], [4.152, 1.387, 19.298], [5.066, 5.204, 20.745], [3.332, 3.345, 19.333], [8.829, 3.321, 22.417], [0.659, 2.976, 18.639], [2.635, 1.454, 20.728], [1.175, 8.556, 24.445], [10.67, -0.031, 18.785], [5.494, 6.831, 18.782], [2.897, 4.754, 17.028], [4.984, 5.058, 22.901], [8.863, 8.562, 24.381], [8.827, 10.309, 22.425], [2.513, 8.565, 20.457], [6.104, 3.312, 22.605], [3.614, 1.563, 24.383], [8.832, 6.82, 22.416], [2.936, 10.377, 18.849], [0.859, 6.815, 22.616], [1.541, 3.15, 20.441], [2.453, 8.284, 15.013], [7.784, 5.019, 20.945], [3.615, 8.553, 24.371], [7.573, 6.811, 23.997], [0.709, 5.015, 20.831], [10.24, 5.066, 22.902], [5.49, 1.34, 20.747], [3.63, 8.378, 17.077], [7.568, 3.316, 23.997], [3.58, 6.792, 22.423], [1.31, 6.904, 20.363], [1.48, 10.349, 20.329], [10.24, 8.561, 22.914], [3.574, 10.315, 22.426], [3.575, 3.303, 22.417], [3.613, 5.049, 24.377], [10.24, 1.564, 22.909], [1.173, 1.564, 24.44], [1.17, 5.064, 24.435], [7.571, 10.313, 24.005], [6.569, 6.631, 20.489], [10.554, 7.096, 18.702], [0.852, 3.314, 22.619], [2.324, 10.31, 24.015], [6.424, 8.559, 24.429], [0.853, 10.311, 22.631], [4.354, 5.07, 18.855], [9.357, 1.761, 18.732], [6.419, 5.062, 24.426], [6.926, -0.027, 12.186], [8.86, 5.07, 24.368], [1.07, 3.585, 16.693], [4.577, 1.213, 15.679], [0.933, 7.462, 16.583], [5.896, 3.974, 18.071], [2.323, 6.806, 24.008], [9.362, 8.928, 19.046], [5.328, 8.427, 20.85], [4.983, 1.563, 22.907], [10.533, 8.614, 20.777], [6.421, 1.569, 24.43], [5.408, 10.026, 18.878], [8.235, 0.174, 19.411], [4.991, 8.557, 22.904], [6.599, 10.084, 20.407], [6.099, 10.313, 22.621], [7.748, 8.243, 20.052], [2.324, 3.31, 24.006], [6.105, 6.808, 22.606], [10.626, 1.61, 20.796], [5.327, 1.79, 17.456], [3.862, 8.244, 12.291], [8.909, 0.186, 15.609], [0.376, 6.561, 17.442], [6.414, 2.764, 17.74], [2.854, 6.428, 19.214], [3.53, 4.034, 16.068], [3.051, 2.736, 15.943], [5.258, 3.902, 14.425], [10.66, 5.268, 17.14], [8.491, 2.939, 20.062], [7.678, 2.338, 17.652], [6.734, 5.732, 13.524], [6.977, 6.632, 14.468], [5.081, 8.722, 12.623], [3.174, 10.374, 15.843], [9.958, 1.056, 15.577], [6.076, 4.599, 13.543], [8.534, 9.44, 16.007], [7.842, 7.717, 14.374], [4.462, 4.63, 15.262], [5.316, 2.583, 14.391], [8.844, 7.711, 13.415], [3.67, 6.902, 12.461], [7.676, 8.728, 15.196], [1.523, 7.356, 15.354], [8.915, 8.849, 17.138], [10.221, 1.923, 16.593], [8.281, 3.785, 21.035], [3.096, 9.026, 16.025]]}, "run_times": ["melt and quench of 2 cells with the learned potential PET-MAD, 64 runs (174 atoms): 2,327 to 4,877 s each on 4 vCPUs (AMD EPYC, Intel Xeon).", "r²SCAN relaxation, 128 runs (174 atoms): 106 to 581 s each on 16 vCPUs (AMD EPYC, Intel Xeon).", "HSE06 single point, 4 runs (174 atoms): 406 to 969 s each on 16 vCPUs (AMD EPYC, Intel Xeon)."]}